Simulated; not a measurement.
{"formula": "HfSnGe2O7", "space_group": "C2", "property": "piezoelectric response", "method": {"name": "r²SCAN, from the Berry phases and stresses of strained cells, the Born charges and the vibrations at Γ, at 0 K", "program": "dft", "known_error": "In our tests of r²SCAN on three crystals like wurtzite, d₃₃ was 2 to 20% from the measured one, and a soft crystal's coefficients, or those whose electrons' and atoms' parts largely cancel, can be much further off."}, "notes": ["The values leave out spin–orbit coupling.", "The remaining notes are on the crystal's structure and ground state.", "The gap in r²SCAN is typically 20 to 30% too narrow, by our tests."], "structure": {"cell": {"a": 7.192, "b": 8.66, "c": 4.863, "beta": 100.42}, "sites": [["Hf", "2a", 0, 0, 0], ["Sn", "2a", 0, 0.4011, 0], ["Ge", "4c", 0.2193, 0.6819, 0.4315], ["O", "2b", 0, 0.6144, 0.5], ["O", "4c", 0.1253, 0.1972, 0.2472], ["O", "4c", 0.1869, 0.8484, 0.2246], ["O", "4c", 0.1981, 0.0314, 0.7528]], "relaxed_in": "r²SCAN", "starting_structure": "a calculated one from the Open Quantum Materials Database"}, "values": {"largest_longitudinal_e_C_per_m2": null, "largest_longitudinal_d_pC_per_N": null, "largest_shear_d_pC_per_N": null, "size_of_hydrostatic_d_pC_per_N": null, "largest_longitudinal_g_mV_m_per_N": null, "largest_thickness_coupling_k2_percent": null, "largest_shear_thickness_coupling_k2_percent": null, "largest_clamped_film_e31f_C_per_m2": null, "largest_harvesting_figure_GPa": null, "e_C_per_m2": null, "d_pC_per_N": null}, "ground_state": {"method": "r²SCAN", "program": "dft", "energy_above_hull_meV_per_atom": 90, "magnetic_order": "none"}, "notes_on_the_results": {"notes": ["No reliable coefficients were found. A vibration at Γ is imaginary, at 32i cm⁻¹, so in r²SCAN the crystal would distort, unless zero-point motion or heat holds it. The response to a strain is given only at a minimum. That vibration's kinetic energy is 54% Sn, 35% O and 10% Ge. Moving the atoms along the vibration at 32i cm⁻¹ would lower the space group to P1."]}, "run_times": {"this_property": ["r²SCAN DFPT Γ-point phonons, permittivity and Born charges with their ground state (11 atoms, 75 k-points, further k-points of its own for the field's response): 24 s on 16 vCPUs (AMD EPYC).", "r²SCAN DFPT Γ-point phonons with their ground state (11 atoms, 288 k-points): 54 s on 16 vCPUs (AMD EPYC).", "Together these used 21 vCPU-minutes."]}}